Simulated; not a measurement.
{"formula": "UCrC2", "space_group": "Pnma", "property": "Bader charges", "method": {"name": "r²SCAN, with Bader's analysis of the density", "program": "our DFT code", "known_error": "In our tests on over 100 crystals, our DFT code's and VASP's mean charges of an element differed by 0.01 e in the median, and by about 0.3 e at most, in perchlorates, where our DFT code's match a calculation with all the electrons."}, "notes": ["A Bader charge is not an oxidation state: in a salt it's usually smaller, and in an alloy it also counts how the atoms share the space.", "Our own script averages the atoms' charges, and gives any maximum of the density on a bond between two like atoms of a non-metal or metalloid to those atoms.", "Electrons between the atoms, as in an electride, count as an atom's unless the density has a maximum there.", "The values leave out spin–orbit coupling.", "The remaining notes are on the crystal's structure and ground state.", "r²SCAN puts the magnetic metals Cr, Fe and Co too low in energy beside many of their compounds, so one that has been made can seem unstable, most of all where that element is among its competing phases.", "In our tests against measurement, r²SCAN bound uranium's carbides too weakly, by 0.05 to 0.3 eV per atom, and most where they have least carbon.", "DFT can miss strong correlation in the 5f bands of uranium, so the real states at the Fermi level may be quite different.", "r²SCAN can give a metal moments that are too large, or that the real one lacks, and can choose the wrong order."], "caution": "The crystal's structure or ground state is in some doubt; see the notes after the results.", "structure": {"cell": {"a": 5.439, "b": 3.218, "c": 10.714}, "sites": [["U", "4c", 0.0806, 0.25, 0.1416], ["Cr", "4c", 0.422, 0.25, 0.9004], ["C", "4c", 0.1621, 0.25, 0.7523], ["C", "4c", 0.233, 0.25, 0.4885]], "relaxed_in": "r²SCAN", "starting_structure": "a calculated one from the Materials Project"}, "values": {"mean_charges_e": {"U": 1.93, "Cr": 1.22, "C": -1.57}, "mean_basin_volumes_Å3": {"U": 15.8, "Cr": 9.0, "C": 11.0}}, "ground_state": {"method": "r²SCAN", "program": "our DFT code", "energy_above_hull_meV_per_atom": 15, "magnetic_order": "antiferromagnetic"}, "notes_on_the_results": {"notes": ["The remaining notes are on the crystal's structure and ground state.", "Learned potentials relaxed some other structures of this formula and put them higher, and DFT didn't calculate them, so one may still be lower.", "Spin–orbit coupling takes the ground state's density of states at the Fermi level from 0.42 to 0.60 per eV per atom. So large a change may come from a sharp peak, and is then unreliable."]}, "run_times": {"this_property": ["Our DFT code, r²SCAN single point with Bader charges (16 atoms, 504 k-points, spin-polarised): 2.8 min on 16 vCPUs (AMD EPYC)."]}}